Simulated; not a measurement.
{"film": "amorphous In–Ga–Zn oxide (In:Ga:Zn = 1:3:2)", "defect": "one H in an oxygen vacancy", "method": "Plane-wave PAW DFT in VASP 6.6.1, with the potentials In_d, Ga_d_GW, Zn, O and H, at 450 eV, in a periodic amorphous cell of about 72 metal atoms, made self-consistent at the one k-point (¼, ¼, ¼). Each run begins with a rough one in PBEsol, which in a charged cell gives a BRMIX warning, as it starts from neutral atoms. Every run is a single point at a structure that r²SCAN relaxed in our DFT code, in a cell that a learned potential had quenched. A defect's structure is a minimum from a search about one site. It needn't be the lowest there, nor its charge the stable one. The cell has one defect for about 100 O, and a uniform background cancels any charge. Its O are matched to the perfect film's by the least movement, which also names any vacant site, and a distance from the defect is from the nearest of that site and its H. r²SCAN and LAK are meta-GGAs, and HSE06 is a screened hybrid. A hyperfine coupling, as ESR or ENDOR sees it, is between the cell's one unpaired electron and a nucleus, with the atoms at rest, scalar relativity and no spin–orbit coupling. It has an isotropic (Fermi contact) part and a dipolar one, and its principal values include both. The core's polarisation is included for O, and left out for the metals. The nuclear g-factors are 5.586 for ¹H, −0.758 for ¹⁷O, 1.231 for ¹¹⁵In, 1.344 for ⁶⁹Ga and 0.350 for ⁶⁷Zn, from PySCF's table. An atom's spin is that within its own sphere, so the atoms' spins add up to less than one, and H's small sphere holds only about 37% of a neutral H atom's. The spread is the share of the atoms over which the spin lies, by the participation ratio of their spins' sizes. The pattern's standard deviation is that in field of all the ESR lines together, resolved splittings included, from the couplings of all the cell's In, Ga and H, taken as those isotopes, over all directions, at a g of 2 and in a much greater field. It isn't one line's width, and where one nucleus gives most of it, ESR may see separate lines. In, Ga and Zn count as bonded to O within 2.65, 2.35 and 2.5 Å, and to H within 2.45, 2.2 and 2.25, and H to O within 1.3.", "film's_making": "The film is modelled by 8 cubic, periodic and stoichiometric cells of 168 atoms, with no surface and no hydrogen of their own. A learned potential cooled each from a melt, at 10 K/ps from 1,900 to 700 K, at no pressure. r²SCAN relaxed the cells to zero pressure, though a cube keeps a shear stress of about 1 GPa, and aged them: it put a vacancy (neutral, and +2) or a proton at each O, or a hydride beside each metal atom, relaxed, undid that and relaxed again, and kept any form that was over 0.04 eV lower with no O–O or metal–metal bond. A wider search can still find lower ones. A sputtered or ALD film isn't made so, and its structure may differ.", "known_errors": "Such a form is almost never the stable one, and many sites have none. Of about 2,100, 99% lay over the mean of the two neighbouring charges in HSE06, and a neutral H atom by 1.7 to 3.2 eV. In eight small radicals in r²SCAN, each element's largest principal values were on average within 3% of those of PySCF with all electrons. In another, whose spin lies in a p orbital of O, r²SCAN's isotropic part there was 50% too large, and HSE06's 4%. At a Zn with spin in its d shell, the core's term that is left out can exceed the isotropic coupling. In six defects' cells in r²SCAN, four k-points moved the largest isotropic coupling by at most 3%, though in three the gap closed, so a larger cell, which wasn't tried, might not hold the electron so. LAK's and HSE06's values are at r²SCAN's structure, and would differ at their own. No second code has repeated a film.", "lab_check": "Against the largest principal values at ten nuclei, of interstitial Zn in ZnSe, H in CaF₂, muonium in MgO and the radicals ZnH, GaO and InO, HSE06's median miss was 5%, with eight within 30%, which passes our bars of 15% and three quarters. r²SCAN's was 5%, and LAK's 6%. But the only Ga and In among them, in GaO and InO, were 46 and 68% too small in HSE06, 30 and 44% in r²SCAN, and 10 and 12% in LAK. We found no measured coupling of a vacancy, or in a film.", "series": "Hyperfine couplings: single H atoms in oxygen vacancies in amorphous In–Ga–Zn oxide (In:Ga:Zn = 1:3:2)", "cell": {"name": "cell 8, site 142", "atoms_with_no_defect": "In12 Ga36 Zn24 O96", "side_Å": 12.84, "film's_density_g/cm³": 5.48}, "charge": "0", "hydrogen_is": "H on metal", "metals_about_the_vacant_site_in_the_perfect_film": "Ga3", "atoms_within_4_Å_of_the_defect_or_described_below,_by_their_numbers_in_this_cell,_xyz_in_Å": "the vacant site: -0.26 0.38 0.12; H 167: 0.00 0.00 0.00; Ga 41: 1.65 0.21 0.24; Ga 16: -0.74 -1.05 -1.17; Ga 42: -1.22 1.56 1.21; O 139: 0.07 -0.33 -2.64; O 143: 2.23 -1.44 0.59; O 140: -0.49 -2.74 -0.57; O 123: -2.53 -0.75 -1.30; O 119: -1.63 -1.25 2.19; O 93: 2.51 1.31 -0.95; O 90: -0.62 1.35 2.94; O 76: 2.17 1.33 1.62; O 96: -3.06 1.20 1.10; O 91: -1.09 3.40 0.80; Ga 14: -3.45 0.77 -0.63; Ga 24: -1.43 3.28 -1.07; O 84: 0.13 3.04 -1.94; Ga 12: -0.54 -0.49 3.41; Zn 58: -1.23 -2.94 1.33; In 10: 1.57 1.58 -2.80; O 103: -2.85 2.23 -1.58; O 74: 1.28 -0.80 3.37; Zn 70: 2.17 -2.19 2.43; In 4: -2.57 4.85 1.49; Ga 33: -4.24 2.03 2.34", "about_this_form": ["A wider search in r²SCAN has since found a lower form at this site and charge.", "In r²SCAN this form's highest filled level lies over the conduction edge or within 0.3 eV of it, so in a larger cell the band may take its electrons."], "electrons": "one more than O²⁻, OH⁻, H⁻ and H₂ need", "spin's_spread": {"r²SCAN": 0.026, "LAK": 0.025, "HSE06": 0.023}, "atom_with_the_most_spin_in_its_sphere": {"r²SCAN": "Ga 42", "LAK": "Ga 42", "HSE06": "Ga 42"}, "nuclei,_which_are_any_H_and_the_atoms_with_the_most_spin_or_contact_density": [{"nucleus": "¹H of atom 167", "neighbours_(and_how_many_O_each_metal_has)": "Ga at 1.68 Å (3 O), Ga at 1.74 Å (3 O); nearest O at 2.66 and 2.72 Å", "spin_in_s,_p_and_d": {"r²SCAN": "0.008 0.005 0.000", "LAK": "0.006 0.005 0.000", "HSE06": "0.006 0.005 0.000"}, "isotropic_coupling_MHz": {"r²SCAN": 31.4, "LAK": 24.7, "HSE06": 25.7}, "principal_values_MHz": {"r²SCAN": [19.2, 21.5, 53.6], "LAK": [11.9, 13.8, 48.4], "HSE06": [13.1, 15.3, 48.8]}}, {"nucleus": "⁶⁹Ga of atom 42", "neighbours": "O at 1.85, 1.88 and 1.89 Å; nearest metal Ga at 2.87 Å", "from_the_defect_Å": 1.87, "in_the_perfect_film": "O at 1.82, 1.84, 1.85 and 1.86 Å; nearest metal Ga at 3.00 Å", "moved_from_there_Å": 0.13, "spin_in_s,_p_and_d": {"r²SCAN": "0.180 0.126 0.000", "LAK": "0.190 0.131 -0.003", "HSE06": "0.187 0.127 0.003"}, "isotropic_coupling_MHz": {"r²SCAN": 3599, "LAK": 3825, "HSE06": 3691}, "principal_values_MHz": {"r²SCAN": [3521, 3523, 3752], "LAK": [3741, 3743, 3992], "HSE06": [3611, 3612, 3850]}}, {"nucleus": "¹⁷O of atom 91", "neighbours_(and_how_many_O_each_metal_has)": "Ga at 1.89 Å (3 O), Ga at 1.91 Å (4 O), In at 2.18 Å (6 O), Zn at 2.45 Å (5 O)", "from_the_defect_Å": 3.21, "in_the_perfect_film": "Ga at 1.86 Å (4 O), Ga at 1.89 Å (4 O), In at 2.21 Å (6 O)", "moved_from_there_Å": 0.19, "spin_in_s,_p_and_d": {"r²SCAN": "0.010 0.052 0.000", "LAK": "0.010 0.056 0.000", "HSE06": "0.010 0.051 0.000"}, "isotropic_coupling_MHz": {"r²SCAN": -92, "LAK": -91, "HSE06": -93}, "principal_values_MHz": {"r²SCAN": [-81, -81, -114], "LAK": [-80, -80, -112], "HSE06": [-82, -83, -116]}}, {"nucleus": "¹⁷O of atom 96", "neighbours_(and_how_many_O_each_metal_has)": "Ga at 1.83 Å (4 O), Ga at 1.88 Å (3 O), Ga at 1.90 Å (4 O)", "from_the_defect_Å": 3.08, "in_the_perfect_film": "Ga at 1.83 Å (4 O), Ga at 1.84 Å (4 O), Ga at 1.92 Å (4 O)", "moved_from_there_Å": 0.11, "spin_in_s,_p_and_d": {"r²SCAN": "0.009 0.038 0.000", "LAK": "0.009 0.040 0.000", "HSE06": "0.009 0.038 0.000"}, "isotropic_coupling_MHz": {"r²SCAN": -83, "LAK": -81, "HSE06": -85}, "principal_values_MHz": {"r²SCAN": [-74, -75, -99], "LAK": [-73, -74, -97], "HSE06": [-76, -77, -102]}}, {"nucleus": "⁶⁹Ga of atom 16", "neighbours": "O at 1.80, 1.82 and 1.83 Å; H at 1.74 Å; nearest metal Ga at 3.05 Å", "from_the_defect_Å": 1.74, "in_the_perfect_film": "O at 1.82, 1.82, 1.85 and 1.89 Å; nearest metal Ga at 3.08 Å", "moved_from_there_Å": 0.13, "spin_in_s,_p_and_d": {"r²SCAN": "0.010 0.014 0.004", "LAK": "0.010 0.014 0.004", "HSE06": "0.009 0.013 0.005"}, "isotropic_coupling_MHz": {"r²SCAN": 193, "LAK": 182, "HSE06": 176}, "principal_values_MHz": {"r²SCAN": [181, 183, 215], "LAK": [169, 171, 205], "HSE06": [164, 166, 197]}}, {"nucleus": "¹¹⁵In of atom 4", "neighbours": "O at 2.05, 2.14, 2.18, 2.18, 2.25 and 2.51 Å; nearest metal Ga at 2.93 Å", "from_the_defect_Å": 5.22, "in_the_perfect_film": "O at 2.05, 2.16, 2.18, 2.21, 2.24 and 2.45 Å; nearest metal Ga at 2.93 Å", "moved_from_there_Å": 0.1, "spin_in_s,_p_and_d": {"r²SCAN": "0.010 0.003 0.001", "LAK": "0.009 0.003 0.001", "HSE06": "0.010 0.003 0.001"}, "isotropic_coupling_MHz": {"r²SCAN": 328, "LAK": 259, "HSE06": 270}, "principal_values_MHz": {"r²SCAN": [324, 324, 335], "LAK": [255, 256, 267], "HSE06": [266, 267, 278]}}, {"nucleus": "⁶⁹Ga of atom 33", "neighbours": "O at 1.87, 1.88, 1.90 and 1.90 Å; nearest metal Zn at 2.89 Å", "from_the_defect_Å": 4.84, "in_the_perfect_film": "O at 1.87, 1.87, 1.89 and 1.92 Å; nearest metal Zn at 2.89 Å", "moved_from_there_Å": 0.08, "spin_in_s,_p_and_d": {"r²SCAN": "0.007 0.005 0.002", "LAK": "0.006 0.005 0.002", "HSE06": "0.006 0.005 0.002"}, "isotropic_coupling_MHz": {"r²SCAN": 147, "LAK": 126, "HSE06": 124}, "principal_values_MHz": {"r²SCAN": [144, 144, 154], "LAK": [122, 123, 134], "HSE06": [120, 120, 131]}}], "ESR_pattern's_standard_deviation_mT": {"whole": {"r²SCAN": 148.1, "LAK": 155.5, "HSE06": 150.4}, "without_the_nucleus_that_adds_most": {"r²SCAN": 35.5, "LAK": 28.6, "HSE06": 29.6}}, "run_times": ["r²SCAN single point with spin, and hyperfine couplings, in VASP (168 atoms): 1,743 s on 16 vCPUs (AMD EPYC).", "LAK single point with spin, and hyperfine couplings, in VASP (168 atoms): 1,521 s on 16 vCPUs (Intel Xeon).", "HSE06 single point with spin, and hyperfine couplings, in VASP (168 atoms): 4,021 s on 32 vCPUs (AMD EPYC)."]}